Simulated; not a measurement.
{"formula": "ZnSnP2", "space_group": "P-4m2", "property": "band gap", "method": {"name": "HSE06, without phonons or spin–orbit coupling, but for the values that name the coupling", "program": "dft", "known_error": "In our tests on 150 semiconductors to which it gave 1 to 4 eV, HSE06 missed the measured gap by 0.3 eV on average, and was up to about 1 eV too narrow in ionic ones."}, "notes": ["The change that spin–orbit coupling makes to the gap is from HSE06 made self-consistent with it."], "structure": {"cell": {"a": 4.004, "c": 5.634}, "sites": [["Zn", "1a", 0, 0, 0], ["Sn", "1c", 0.5, 0.5, 0.5], ["P", "2g", 0, 0.5, 0.2269]], "relaxed_in": "r²SCAN", "starting_structure": "a calculated one from the Alexandria database"}, "values": {"band_gap_eV": 1.29, "gap_type": "indirect", "valence_top_at": "Γ", "conduction_bottom_at": "R", "least_direct_gap_eV": 1.35, "least_direct_gap_at": "Γ", "band_gap_with_spin_orbit_eV": 1.26, "least_direct_gap_with_spin_orbit_eV": 1.32}, "measured": ["Measured on ZnSnP2 (I-42d): band gap 1.67 eV (295 K, band-to-band photoluminescence).", "Measured on ZnSnP2 (chalcopyrite, I-42d): band gap 1.45 eV (300 K, direct, undoped).", "Measured on ZnSnP2 (I-42d): band gap 1.66 eV (298 K, direct).", "Measured on ZnSnP2 (I-42d): band gap 1.62 eV.", "Measured on ZnSnP2 (chalcopyrite, I-42d): band gap 1.45 eV.", "Measured on ZnSnP2 (I-42d): band gap 1.45 eV (298 K)."], "ground_state": {"method": "r²SCAN", "program": "dft", "energy_above_hull_meV_per_atom": 0, "band_gap_eV": 0.86, "band_gap_with_spin_orbit_eV": 0.84, "magnetic_order": "none"}, "run_times": {"this_property": ["HSE06 single point with band energies, 2 runs (4 atoms): 7 s (48 k-points, bands at 1 k-point) and 12 s (245 k-points, bands at 2 k-points) on 16 vCPUs (AMD EPYC).", "HSE06+SOC single point with band energies (4 atoms, 48 k-points, bands at 1 k-point): 21 s on 16 vCPUs (AMD EPYC).", "Together these used 11 vCPU-minutes."]}}